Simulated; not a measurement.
{"formula": "K3Ta2AsS11", "space_group": "Cc", "property": "relaxed structure and ground state", "method": {"name": "r²SCAN+D4", "program": "dft", "in_general": "The crystal is relaxed with density functional theory in a plane-wave PAW code, using r²SCAN+D4, with spin. That is r²SCAN, a meta-GGA functional, with the D4 correction for dispersion forces. DFT starts from a learned potential's guess (PET-MAD or PET-OMat) where that lies near the starting structure, and from the starting structure too where the guess goes far. A few collinear magnetic orders are tried wherever a moment survives, and the relaxation keeps the starting symmetry unless such an order lowers it. All this is at 0 K, for perfectly ordered crystals, without zero-point energy, spin–orbit coupling or a Hubbard U. D4 adds an attraction between pairs of atoms, whose strength goes by their elements, their numbers of neighbours and their estimated charges, and a term for triples. For many elements the pairs' strength can change abruptly with the number of neighbours, which put steps of up to 40 meV per atom in the energies of their measured crystals as we scaled the cells. Such steps turned up with Be, Na, Mg, K, Ca, Cr, Mn, Fe, Co, Ni, Rb, Sr, Tc, Ru, Pd, In, Sn, Cs, Ba, Eu, Re, Os, Tl and Pb, though seldom with some of them. Smaller ones, of up to about 7 meV per atom, also turned up with some of the other elements, most often Mo and W."}, "notes": ["The dispersion term of r²SCAN+D4 can change abruptly with an atom's number of neighbours. As we scaled measured crystals' cells, this put steps of up to 12 meV per atom in the energies of some with K. We didn't check this crystal or its elements' references for such a step. One could make its cell and energy wrong."], "structure": {"cell": {"a": 14.357, "b": 12.5, "c": 9.53, "beta": 100.14}, "sites": [["K", "4a", 0, 0.0663, 0], ["K", "4a", 0.1229, 0.4147, 0.7579], ["K", "4a", 0.2448, 0.0731, 0.6624], ["Ta", "4a", 0.1996, 0.2301, 0.2792], ["Ta", "4a", 0.3882, 0.2909, 0.0955], ["As", "4a", 0.4624, 0.1484, 0.8306], ["S", "4a", 0.0371, 0.1678, 0.6848], ["S", "4a", 0.0958, 0.3051, 0.0704], ["S", "4a", 0.1178, 0.3497, 0.4275], ["S", "4a", 0.1311, 0.0793, 0.3324], ["S", "4a", 0.2027, 0.2051, 0.023], ["S", "4a", 0.3022, 0.4589, 0.0373], ["S", "4a", 0.3081, 0.408, 0.2445], ["S", "4a", 0.3333, 0.2491, 0.4799], ["S", "4a", 0.367, 0.1638, 0.3085], ["S", "4a", 0.3985, 0.3111, 0.8395], ["S", "4a", 0.4041, 0.0963, 0.0276]], "relaxed_in": "r²SCAN+D4", "starting_structure": "a measured one from the Crystallography Open Database", "before_relaxation": {"space_group": "Cc", "cell": {"a": 14.257, "b": 12.415, "c": 9.451, "beta": 100.12}, "sites": [["K", "4a", 0, 0.0671, 0], ["K", "4a", 0.1236, 0.4172, 0.7559], ["K", "4a", 0.2477, 0.0752, 0.6657], ["Ta", "4a", 0.2015, 0.2287, 0.2781], ["Ta", "4a", 0.3895, 0.2894, 0.094], ["As", "4a", 0.4659, 0.1484, 0.8279], ["S", "4a", 0.0386, 0.1686, 0.6828], ["S", "4a", 0.0967, 0.3052, 0.0686], ["S", "4a", 0.1202, 0.3489, 0.4289], ["S", "4a", 0.1321, 0.0787, 0.3321], ["S", "4a", 0.2045, 0.2043, 0.0201], ["S", "4a", 0.3028, 0.4581, 0.035], ["S", "4a", 0.3089, 0.4073, 0.2439], ["S", "4a", 0.336, 0.2475, 0.4804], ["S", "4a", 0.3691, 0.1612, 0.3073], ["S", "4a", 0.3999, 0.3108, 0.8359], ["S", "4a", 0.4057, 0.0947, 0.0237]]}}, "values": {"volume_Å3_per_atom": 24.76, "density_g_per_cm3": 3.58, "formation_energy_eV_per_atom": -0.982, "band_gap_eV": 2.12, "least_direct_gap_eV": 2.2, "magnetic_order": "none"}, "measured": ["Measured at 100 K: a = 14.257 Å, b = 12.415 Å, c = 9.451 Å and β = 100.12° (Bera et al., Journal of the American Chemical Society, 2008; COD 4101693). The relaxed volume is 2.2% larger. In the measured cell, the relaxed fractional coordinates put every atom within 0.06 Å of its measured place."], "notes_on_the_results": {"notes": ["Relaxed K₃Ta₂AsS₁₁: space group Cc, 34 atoms in the primitive cell, 24.76 Å³ per atom, 3.58 g/cm³", "Neighbours: K1 has 10 S at 3.22 to 3.72 Å [2 more S at 4.07 to 4.14 Å]. K2 has 11 S at 3.24 to 3.93 Å and 1 As at 3.86 Å [1 more S at 4.10 Å]. K3 has 10 S at 3.14 to 3.95 Å and 1 As at 3.38 Å [2 more S at 4.22 to 4.34 Å]. Ta1 has 7 S at 2.23 to 2.77 Å [distorted TaS₇ pentagonal bipyramid]. Ta2 has 7 S at 2.22 to 2.84 Å [distorted TaS₇ pentagonal bipyramid]. As has 3 S (1 at 2.24, 1 at 2.26 and 1 at 2.28 Å) and 2 K at 3.38 and 3.86 Å. S1 and S4 have 1 Ta at 2.22 to 2.23 Å and 4 K at 3.14 to 3.41 Å. S2 has 1 S at 2.09 Å, 1 Ta at 2.45 Å (S–S–Ta 65°) and 3 K (1 at 3.31, 1 at 3.36 and 1 at 3.92 Å). S3 has 1 As at 2.26 Å, 1 Ta at 2.49 Å (As–S–Ta 108°) and 2 K at 3.24 and 3.37 Å. S5 has 1 S at 2.09 Å, 2 Ta at 2.47 and 2.84 Å and 4 K at 3.36 to 3.95 Å. S6 and S8 have 1 S at 2.06 to 2.08 Å, 1 Ta at 2.45 to 2.47 Å (S–S–Ta 65 to 66°) and 2 K at 3.20 to 3.41 Å. S7 has 1 S at 2.06 Å, 2 Ta at 2.46 and 2.77 Å and 2 K at 3.36 and 3.48 Å. S9 has 1 S at 2.08 Å, 2 Ta at 2.51 and 2.64 Å and 2 K at 3.59 and 3.91 Å. S10 has 1 As at 2.24 Å, 1 Ta at 2.48 Å (As–S–Ta 92°) and 2 K at 3.72 and 3.91 Å. S11 has 1 As at 2.28 Å, 1 Ta at 2.54 Å (As–S–Ta 90°) and 3 K (1 at 3.50, 1 at 3.52 and 1 at 3.82 Å). The shortest Ta–Ta distance is 3.56 Å, K–Ta 3.97 Å and K–K 3.98 Å.", "Formation energy: −0.982 eV per atom, from bcc K (space group Im-3m), bcc Ta (space group Im-3m), grey As (space group R-3m) and orthorhombic S₈ (space group Fddd).", "Magnetism: no moments survive from a start with parallel spins.", "Band gap (r²SCAN+D4): 2.12 eV, indirect, from the zone-boundary point k = (1, 0, 0) to a point near k = (0.86, 0, −0.58). At their nearest, the two edges' k-points lie 0.28 Å⁻¹ apart. The least direct gap is 2.20 eV, at a point near k = (0.2, 0.8, −0.37). Here k is in the reciprocal axes of the conventional cell."]}, "run_times": {"this_calculation": ["The learned potential PET-MAD, first guess at the structure, which DFT may not use (34 atoms): 16 s on 4 vCPUs (AMD EPYC).", "r²SCAN+D4 single point, 2 runs (34 atoms): 14 s (12 k-points, spin-polarised) and 37 s (48 k-points) on 16 vCPUs.", "r²SCAN+D4 relaxation (34 atoms, 12 k-points, 7 steps): 16 s on 16 vCPUs (AMD EPYC).", "r²SCAN+D4 single point with band energies, 3 runs (34 atoms, 12 k-points): from 42 s (bands at 30 k-points) to 61 s (bands at 53 k-points) on 16 vCPUs, summing to 2.7 min.", "Together these used 63 vCPU-minutes."]}}